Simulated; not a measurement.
{"formula": "C4H14Cl2N2O6Zn", "space_group": "C2/c", "property": "band gap", "method": {"name": "HSE06, without phonons or spin–orbit coupling, but for the values that name the coupling", "program": "dft", "known_error": "In our tests on crystals of molecules or rare-gas atoms, HSE06's gap was 2 to 4.6 eV narrower than our G₀W₀'s and 3.8 narrower than one measured band gap, though 0.3 above one edge of absorption."}, "notes": ["HSE06's band edges were sought on its k-mesh, at points where the ground state's bands lie at or near their edges, and where its own levels pointed to a narrower gap. So a place that symmetry doesn't fix is usually taken from those bands, and is only rough.", "Coordinates of k are in the reciprocal axes of the conventional cell."], "structure": {"cell": {"a": 14.216, "b": 6.828, "c": 12.577, "beta": 118.3}, "sites": [["N", "8f", 0.157, 0.232, 0.131], ["H", "8f", 0.0042, 0.1881, -0.0152], ["H", "8f", 0.0216, 0.0987, 0.1255], ["H", "8f", 0.1772, 0.3307, 0.0838], ["H", "8f", 0.1878, 0.0963, 0.1254], ["H", "8f", 0.1943, 0.2759, 0.2214], ["H", "8f", 0.1909, 0.2387, 0.567], ["H", "8f", 0.2061, 0.3848, 0.3952], ["Zn", "4e", 0, 0.7182, 0.25], ["C", "8f", 0.0091, 0.4014, 0.3983], ["C", "8f", 0.0403, 0.2188, 0.0811], ["O", "8f", 0.0549, 0.4749, 0.6761], ["O", "8f", 0.1086, 0.4158, 0.4539], ["O", "8f", 0.2385, 0.1441, 0.6275], ["Cl", "8f", 0.1362, 0.0849, 0.8632]], "relaxed_in": "r²SCAN+rVV10", "starting_structure": "a measured one from the Crystallography Open Database"}, "values": {"band_gap_eV": 6.16, "gap_type": "indirect", "valence_top_at": "zone-boundary point k = (1, 0, 0)", "conduction_bottom_at": "zone-boundary point k = (0.5, 0.5, 0)", "least_direct_gap_eV": 6.21, "least_direct_gap_at": "near k = (0.17, 0.5, −0.06)", "band_gap_with_spin_orbit_eV": 6.15}, "ground_state": {"method": "r²SCAN+rVV10", "program": "dft", "energy_above_hull_meV_per_atom": 77, "band_gap_eV": 5.07, "magnetic_order": "none"}, "notes_on_the_results": {"notes": ["The gap with spin–orbit coupling is HSE06's, less the 0.01 eV that the coupling takes from the gap in r²SCAN on this structure.", "The remaining notes are on the crystal's structure and ground state.", "Its volume ends 6% smaller than in the measured structure from which it began. The calculation leaves out thermal and zero-point expansion."]}, "run_times": {"this_property": ["HSE06 single point with band energies (58 atoms, 12 k-points, bands at 5 k-points): 17 s on 16 vCPUs (AMD EPYC).", "r²SCAN single point, 2 runs (58 atoms): 11 s (24 k-points) and 16 s (81 k-points) on 16 vCPUs (Intel Xeon).", "r²SCAN single point with band energies, 3 runs (58 atoms, 24 k-points): from 8 s (bands at 56 k-points) to 28 s (bands at 42 k-points) on 16 vCPUs, summing to 44 s.", "r²SCAN+SOC single point with band energies (58 atoms, 24 k-points, with a search for the band edges over many further k-points): 15 s on 16 vCPUs (AMD EPYC).", "Together these used 27 vCPU-minutes.", "Of these, the runs added for a study of the band edges with spin–orbit coupling (methods run: r²SCAN, r²SCAN+SOC) used 23 vCPU-minutes.", "A calculation may also rest on runs that weren't added for it."]}}